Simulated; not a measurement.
{"property": "binding of a point defect to a dislocation", "host": "SiC", "host_structure": "4H", "dislocation": "basal 90° Shockley partial", "burgers_vector": "1/3⟨1-100⟩, 1.78 Å long", "line": "⟨11-20⟩", "glide_plane": "(0001)", "core": "C core", "form": "glide set, with the double-period reconstruction", "defect": "Mo in place of Si", "series": ["Substitutes for Si, and its vacancy, at the basal 90° Shockley partial (C core; double period) in 4H-SiC, by defect", "Mo in place of Si at the dislocations of 4H-SiC, by dislocation"], "definition": "The defect's energy in the perfect crystal less that at its best place found at the core, each over the same cell without it, so that a positive value means attraction. The defect is defined by the atoms added and removed, and may take any shape. The main value has the Fermi level at the middle of each method's own gap, and on each side the charge that HSE06 makes stable there, among those found. The cores' own bands keep their filling.", "cell": "A periodic cell of 896 atoms, 12.3 Å long along the line, has two straight dislocations of opposite sign, joined by a ribbon of single Shockley stacking fault. Each lies 19 Å from the nearest other, and the cell was strained to cancel its mean stress, except along the line. The two cores are chemically unlike. One dislocation takes the defect.", "method": "Plane-wave PAW DFT in our DFT code, at 0 K, with no vibrations or spin–orbit coupling. Every run has a cutoff of 330 eV (the middle of its fade, and below the program's default for many elements) and Gaussian smearing of 0.01 eV. r²SCAN relaxed the structures, at its own lattice. The values in HSE06 and a dielectric-dependent r²SCAN hybrid (15.1% exact exchange, which is 1/ε∞ in r²SCAN) are single points on those. Each supercell's energy follows our DFT code's search for lower electronic states, magnetic ones included. The reference is a perfect supercell of 896 atoms with the same length along the line. Forces are under 0.02 eV/Å, at the k-point (¼, ¼, ¼). Charged cells have Kumagai and Oba's correction, with r²SCAN's static permittivity (a mean of 10.0), and the two cells are aligned by the potential at the atoms farthest from the cores. A charge counts only where our own test finds its carriers bound to the defect, and not spread through the cell or along a core. A carrier that only a hybrid's own relaxation would trap is missed.", "search": "At the core the learned potential PET-MAD made 64 relaxations, from unlike sites and from random leaps. At each charge of the main search another learned potential relaxed 44 starts. DFT relaxed 18 structures: the lowest of those and some sites picked for their strain or bonding, and at other charges its own lowest and some with a bond opened. The perfect crystal was searched likewise, with 13 in DFT.", "known_errors": "This kind of calculation missed its small check against measurements. In Si, r²SCAN binds neutral O 44% and neutral B 90% more strongly than measured, and neutral Au 53% more weakly, though measurements average over sites. A weaker check of sites, mostly against images of nitride alloys, passed with 9 of 10: in eight cases in GaN, AlN and diamond (four from one experiment) r²SCAN puts the solute on the observed side of the core, as its size alone would, and in GaN it picks the dislocation that gathers more Al, but not the one that gathers more Mg. Binding energies in other hosts, and the charge levels, are unchecked. In 15 repeats, a cell with 1.8 times the atoms changed r²SCAN's binding by 0.025 eV (3%) on average, and by up to 0.08 eV (20%) for a charged dopant in GaAs. In 5, a longer line changed it by 0.016 eV (1%) on average. In 29 random cases, two searches from different seeds, one twice as wide and neither with exchanges of atoms, gave main values within 0.05 eV in 25. For a vacancy and an interstitial in SiC they differed by 0.6 and 0.7 eV (19 and 66%). In 6 cases the energy at some charge differed by over 0.1 eV, so the other charges and the levels are less sure. On 67 bindings in 14 semiconductors, r²SCAN in VASP differed by 0.024 eV (2%) on average, and at most by 0.18 eV (43%), for Cu in InP. That leaves out five in which VASP ended in another spin state, and those in which it gave no value. In 58 tests of r²SCAN, PBEsol and RPBE on small cells, these settings gave forces within 0.5% of those at 600 eV with the default cores.", "doubts": ["Some of these results are doubtful; see the notes after them."], "charge": {"at_the_core": 0, "in_the_perfect_crystal": 0}, "binding_energy_eV": {"r²SCAN": 1.73, "HSE06": 1.43, "dielectric-dependent r²SCAN hybrid": 1.49}, "by_charge": {"+2": {"r²SCAN at the core": "4 C at 1.91–2.05 Å, 0.0 μB, but not stable while the clean core is neutral, so the core itself may hold these carriers", "r²SCAN in the perfect crystal": "4 C at 1.96 Å, 0.0 μB"}, "+1": {"r²SCAN at the core": "4 C at 1.94–2.14 Å, 1.0 μB", "r²SCAN in the perfect crystal": "4 C at 1.98–2.01 Å, 1.0 μB", "binding_eV": {"r²SCAN": 1.25, "HSE06": 1.23}}, "0": {"r²SCAN at the core": "3 C at 1.82–2.25 Å, 0.0 μB", "r²SCAN in the perfect crystal": "4 C at 2.03–2.07 Å, 2.0 μB", "binding_eV": {"r²SCAN": 1.73, "HSE06": 1.43}}, "−1": {"r²SCAN at the core": "2 C at 1.82–2.08 Å, 1.0 μB", "r²SCAN in the perfect crystal": "4 C at 2.05–2.09 Å, 3.0 μB, and metastable, as freeing carriers to a band gains 0.10 eV"}, "−2": {"r²SCAN at the core": "4 C at 1.82–2.27 Å, 0.0 μB, but not stable while the clean core is neutral, so the core itself may hold these carriers", "r²SCAN in the perfect crystal": "4 C at 2.05–2.29 Å, 0.0 μB, and metastable, as freeing carriers to a band gains 0.68 eV"}}, "charge_levels": {"about": "Transitions between the charges that count, in eV above the perfect crystal's valence edge, so with no shallow, hydrogen-like ones. HSE06 has only the charges that r²SCAN makes stable in or near its gap, at the core or in the crystal. The core's are given only within the window in which the clean core stays neutral, as judged by the clean array's bands and by opening a bond to trap two carriers.", "r²SCAN": {"crystal's_gap": 2.61, "in_the_perfect_crystal": {"+2/+1": 0.33, "+1/0": 0.88}, "window": [0.48, 2.4], "at_the_core": {"0/−1": 1.58}, "binding_eV_with_the_Fermi_level_at_the_window's_ends": [1.33, 2.55]}, "HSE06": {"crystal's_gap": 3.14, "in_the_perfect_crystal": {"+2/+1": 0.54, "+1/0": 1.19, "0/−1": 3.08}, "window": [0.49, 2.91], "at_the_core": {"+1/0": 0.99, "0/−1": 1.89}, "binding_eV_with_the_Fermi_level_at_the_window's_ends": [1.18, 2.45]}}, "structures_in_r²SCAN": {"about": "Of the main states. Atoms are given in Å from the guest, with z along the line, and at the core y normal to (0001). The crystal's nearest neighbours are 1.89 Å apart. A Löwdin charge depends on its basis, and suits only a comparison of the two places.", "clean_core": {"period_ang": 6.16, "in_6.16_ang_of_line": {"rings_of_3_4_5_or_7_atoms": {"5": 4, "7": 8}, "atoms_without_their_four_usual_neighbours": {"C bonded to 1 C and 3 Si": 4}}, "shortest_and_longest_bonds_ang": {"Si–C": [1.82, 2.0], "C–C": [1.68, 1.69]}, "least_and_greatest_bond_angle_deg": [92, 136]}, "at_the_core": {"ang_from_the_core's_middle": 0.6, "side": "away from the extra half-plane (stretched)", "clean_site's_Voronoi_volume_percent_over_the_crystal's": 5.9, "clean_site's_neighbours": {"C": 4}, "electron's_potential_energy_at_the_clean_site_over_the_far_atoms'_eV": -0.14, "nearest_atoms": "3 C at 1.82–2.25 Å", "ang_off_its_site": 0.42, "host_atoms_that_moved_over_0.3_bonds": 1, "Lowdin_charge_e": 1.05, "moment_added_to_the_cell_muB": 0.0, "atoms": ["Mo 0.00 0.00 0.00", "C -0.11 -0.81 1.63", "C -0.15 1.98 0.17", "C 2.12 -0.72 0.23", "C 0.50 -0.83 -2.06", "C -2.34 -0.64 0.14", "Si 0.00 -2.60 -1.52", "Si 1.74 2.52 0.21", "Si -1.13 2.53 -1.41", "Si -0.07 -2.66 1.68", "Si 2.93 -0.02 -1.26", "Si -0.59 0.04 3.16", "Si -0.69 -0.02 -3.19", "Si -1.12 2.57 1.72", "C -0.88 -3.18 0.09", "Si 2.75 -0.04 1.85"]}, "in_the_perfect_crystal": {"nearest_atoms": "4 C at 2.03–2.07 Å", "ang_off_its_site": 0.09, "host_atoms_that_moved_over_0.3_bonds": 0, "Lowdin_charge_e": 0.96, "moment_added_to_the_cell_muB": 2.0, "guest's_Hirshfeld_moment_muB": 1.46, "relaxation_volume_from_the_cell's_pressure_ang3": 7.7, "atoms": ["Mo 0.00 0.00 0.00", "C 0.98 -0.59 -1.68", "C 0.98 -0.59 1.68", "C -1.95 -0.59 0.00", "C 0.00 2.07 0.00", "C 0.00 -3.02 0.00", "Si -1.82 -2.45 0.00", "Si 0.91 -2.45 -1.57", "Si 0.91 -2.45 1.58", "Si 0.00 0.09 -3.11", "Si 0.00 0.09 3.12", "Si -2.71 0.09 -1.56", "Si -2.71 0.09 1.56", "Si 2.71 0.09 -1.56", "Si 2.71 0.09 1.56", "Si -0.89 2.62 -1.55", "Si -0.89 2.62 1.55", "Si 1.79 2.62 0.00"]}}, "notes_on_the_results": {"doubts": ["Our DFT code warned of changed_orbitals in r²SCAN."]}, "run_times": ["r²SCAN relaxation of the host alone in the dipole's cell, with a search for lower electronic states, in our DFT code (896 atoms): 516 s on 32 vCPUs (AMD EPYC).", "a search of a defect's sites and shapes, with the learned potential PET-MAD, 2 runs (896 atoms): 214 s each on 16 vCPUs (Intel Xeon).", "r²SCAN relaxation of the defect in the dipole's cell, with a search for lower electronic states, in our DFT code, 16 runs (896 atoms): 59 to 201 s each on one H100.", "r²SCAN relaxation of the defect in the dipole's cell, with a search for lower electronic states, in our DFT code, 2 runs (896 atoms): 2,220 to 7,394 s each on 32 vCPUs (AMD EPYC).", "relaxations with a learned potential, and not DFT, 10 runs (896 atoms): 9 to 19 s each on one shared H100.", "r²SCAN relaxation of the host after the guest has left, in the dipole's cell, with a search for lower electronic states, in our DFT code, 3 runs (896 atoms): 35 to 36 s each on one H100.", "HSE06 single point of the defect in the dipole's cell, with a search for lower electronic states, in our DFT code, 5 runs (896 atoms): 87 to 131 s each on one H100.", "HSE06 single point of the host alone in the dipole's cell, with a search for lower electronic states, in our DFT code (896 atoms): 58 s on one H200.", "r²SCAN relaxation of carriers that the clean core traps, in the dipole's cell, with a search for lower electronic states, in our DFT code, 2 runs (896 atoms): 707 to 1,144 s each on 32 vCPUs (AMD EPYC).", "HSE06 single point of carriers that the clean core traps, in the dipole's cell, with a search for lower electronic states, in our DFT code (896 atoms): 91 s on one H200.", "dielectric-dependent r²SCAN hybrid single point of the defect in the dipole's cell, with a search for lower electronic states, in our DFT code (896 atoms): 202 s on one H100.", "dielectric-dependent r²SCAN hybrid single point of the host alone in the dipole's cell, with a search for lower electronic states, in our DFT code (896 atoms): 86 s on one H100.", "r²SCAN relaxation of the host alone in the perfect supercell, with a search for lower electronic states, in our DFT code (896 atoms): 455 s on 32 vCPUs (AMD EPYC).", "r²SCAN relaxation of the defect in the perfect supercell, with a search for lower electronic states, in our DFT code, 13 runs (896 atoms): 842 to 5,168 s each on 32 vCPUs (AMD EPYC).", "HSE06 single point of the defect in the perfect supercell, with a search for lower electronic states, in our DFT code, 3 runs (896 atoms): 71 to 145 s each on one H100.", "HSE06 single point of the host alone in the perfect supercell, with a search for lower electronic states, in our DFT code (896 atoms): 61 s on one H200.", "HSE06 single point of the defect in the perfect supercell, with a search for lower electronic states, in our DFT code (896 atoms): 161 s on one H200.", "dielectric-dependent r²SCAN hybrid single point of the defect in the perfect supercell, with a search for lower electronic states, in our DFT code (896 atoms): 93 s on one H100.", "dielectric-dependent r²SCAN hybrid single point of the host alone in the perfect supercell, with a search for lower electronic states, in our DFT code (896 atoms): 88 s on one H100."]}